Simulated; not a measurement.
{"formula": "Zr2TiPd4As4", "space_group": "Pm", "property": "plasma frequency and Fermi velocity", "method": {"name": "r²SCAN", "program": "The DFT code and BoltzTraP2 26.3.1", "known_error": "In our tests on 28 metals, its plasma frequencies missed the measured ones by 13% in the median and were mostly too high, most of all in the magnets Fe and FeSn, at 1.7 and 2.6 times the measured."}, "notes": ["BoltzTraP2 interpolated the bands from 770 irreducible k-points. The sums over the Fermi surface are at 300 K, without spin–orbit coupling. The plasma frequency is Drude's, unscreened. All electrons are taken to have one mean free path λ, which isn't calculated. Correlations that make electrons heavier are left out."], "caution": "Some of these results are doubtful; see the notes after them.", "values": {"plasma_frequency_eV": 1.08, "rms_fermi_velocity_1e5_m_per_s": 2.34, "resistivity_times_mean_free_path_1e-16_ohm_m2": 109, "lowest_plasma_frequency_eV": 0.86, "highest_plasma_frequency_eV": 1.28, "resistivity_times_mean_free_path_along_best_axis_1e-16_ohm_m2": 83.3, "resistivity_times_mean_free_path_along_worst_axis_1e-16_ohm_m2": 177}, "structure": {"cell": {"a": 6.546, "b": 3.901, "c": 7.653, "beta": 90.15}, "sites": [["Zr", "1a", 0, 0, 0], ["Zr", "1b", 0.4309, 0.5, 0.4933], ["Ti", "1a", 0.509, 0, 0.868], ["Pd", "1a", 0.112, 0, 0.6219], ["Pd", "1a", 0.5986, 0, 0.2419], ["Pd", "1b", 0.3259, 0.5, 0.1221], ["Pd", "1b", 0.8171, 0.5, 0.7398], ["As", "1a", 0.1891, 0, 0.3062], ["As", "1a", 0.7114, 0, 0.5607], ["As", "1b", 0.23, 0.5, 0.8089], ["As", "1b", 0.7189, 0.5, 0.057]], "relaxed_in": "r²SCAN", "starting_structure": "a calculated one from the Open Quantum Materials Database"}, "ground_state": {"method": "r²SCAN", "program": "dft", "energy_above_hull_meV_per_atom": 6, "magnetic_order": "none"}, "notes_on_the_results": {"notes": ["The plasma frequency is 1.28 eV at 19° from [101], 1.05 along b and 0.86 at 10° from [10−1], with a root mean square of 1.08. On their own k-mesh, these sums have 0.14 states per eV and atom at the Fermi level.", "The resistivity times λ is 83.3 × 10⁻¹⁶ Ω m² at 21° from [101], 103 along b and 177 at 12° from [10−1], with a harmonic mean of 109.", "In this method it has few carriers, whose number rests on a slight overlap of the bands, so these figures are only rough."]}, "run_times": {"this_property": ["r²SCAN single point with band energies, 5 runs (11 atoms, 216 k-points): from 21 s (bands at 105 k-points) to 44 s (bands at 320 k-points) on 16 vCPUs (AMD EPYC), summing to 3.0 min.", "BoltzTraP2, band interpolation and Boltzmann transport, 3 runs (11 atoms, 4 bands): from 2 s (105 irreducible k-points) to 4 s (770 irreducible k-points) on 4 vCPUs (Intel Xeon), summing to 9 s.", "Together these used 48 vCPU-minutes."]}}